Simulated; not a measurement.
{"series": "on hydroxylated α-Al₂O₃(0001), with 15.3 bridging OH per nm²: first HfL₄ binds at O–H and loses L as HL; then the grafted group loses L as HL to another O–H; and in this step the grafted group loses L as HL to another O–H", "what_changes": "the ligand L", "about": "These values are gathered from the members' own records, and the series may have further members that aren't given here. A pair of members is compared in the methods that have both. The methods disagree on it if two put it in opposite orders, each by more than any stated margin, and it's otherwise too close to tell if one is within that margin. Signs are counted likewise. A percentage is null where the mean size is within the margin. Agreement between methods doesn't show that they're right.", "quantities": [{"quantity": "the barrier from the lowest earlier minimum on the surface to the saddle, in eV"}, {"quantity": "the largest rise on the whole way from the reactants to the products, any desorption included, in eV", "methods_and_checks": ["Plane-wave PAW DFT on slabs in the DFT code, with no zero-point terms. A learned potential proposed the structures, r²SCAN+rVV10 converged them, and any other method is a single point on those. This sort of step missed our check against measurements. Against 4 measured apparent activation energies, of silanes with silica's OH and of water with Al–CH₃, with zero-point terms added, r²SCAN+rVV10 was off by 0.27 eV on average (31% of their mean size), and too low in 2. On the same structures the error was 0.26 eV (30%) in HSE06-D3(BJ), 0.28 eV (33%) in rev-vdW-DF2, 0.48 eV (56%) in RPBE. Of 5 differences over 0.3 eV between those cases, r²SCAN+rVV10 had the right sign in 3, and was off by 0.45 eV (55%) on average. One reference was measured in supercritical CO₂, and one is our slope through two measured rates. No barrier of a metal precursor, or on a nitride, was checked. As a rough test of energies, one molecule's ligand exchanges in r²SCAN+rVV10 released this share of a whole cycle's measured heat, which includes the film's condensation: 72% for Al₂O₃. RPBE has no dispersion term, so can put a state that dispersion binds, as it does a large adsorbed molecule, far too high. The methods' agreement is therefore also counted without it."], "members": [{"member": "Cl", "note": "Its own record lists a doubt. Its step draws two distant sites together, and its energies may be far lower at a closer pair. Its largest rise ends at a product far above its lowest.", "r²SCAN+rVV10": 2.42, "HSE06-D3(BJ)": 2.4, "rev-vdW-DF2": 2.21, "RPBE": 1.66, "ωB97M-V": 2.44}, {"member": "NEtMe", "r²SCAN+rVV10": 1.0, "HSE06-D3(BJ)": 0.97, "rev-vdW-DF2": 0.92, "RPBE": 0.11, "ωB97M-V": 1.08}], "agreement": {"margin": 0.03, "all methods but RPBE": {"on_each_member's_sign": {"agree": 2, "disagree": 0}, "on_each_pair's_order": {"agree": 1, "disagree": 0}}, "all methods": {"on_each_member's_sign": {"agree": 2, "disagree": 0}, "on_each_pair's_order": {"agree": 1, "disagree": 0}}, "HSE06-D3(BJ) against r²SCAN+rVV10": {"on_each_member's_sign": {"agree": 2, "disagree": 0}, "on_each_pair's_order": {"agree": 1, "disagree": 0}, "mean_difference": -0.025, "mean_absolute_difference_as_percent_of_the_mean_size": 1.5, "mean_absolute_difference_in_changes_between_members_as_percent_of_their_mean_size": 0.7}, "rev-vdW-DF2 against r²SCAN+rVV10": {"on_each_member's_sign": {"agree": 2, "disagree": 0}, "on_each_pair's_order": {"agree": 1, "disagree": 0}, "mean_difference": -0.145, "mean_absolute_difference_as_percent_of_the_mean_size": 8.5, "mean_absolute_difference_in_changes_between_members_as_percent_of_their_mean_size": 9.2}, "ωB97M-V against r²SCAN+rVV10": {"on_each_member's_sign": {"agree": 2, "disagree": 0}, "on_each_pair's_order": {"agree": 1, "disagree": 0}, "mean_difference": 0.05, "mean_absolute_difference_as_percent_of_the_mean_size": 2.9, "mean_absolute_difference_in_changes_between_members_as_percent_of_their_mean_size": 4.2}, "RPBE against r²SCAN+rVV10": {"on_each_member's_sign": {"agree": 2, "disagree": 0}, "on_each_pair's_order": {"agree": 1, "disagree": 0}, "mean_difference": -0.825, "mean_absolute_difference_as_percent_of_the_mean_size": 48.2, "mean_absolute_difference_in_changes_between_members_as_percent_of_their_mean_size": 9.2}}}, {"quantity": "the reaction energy, in eV", "methods_and_checks": ["Plane-wave PAW DFT on slabs in the DFT code, with no zero-point terms. A learned potential proposed the structures, r²SCAN+rVV10 converged them, and any other method is a single point on those. This sort of step missed our check against measurements. Against 4 measured apparent activation energies, of silanes with silica's OH and of water with Al–CH₃, with zero-point terms added, r²SCAN+rVV10 was off by 0.27 eV on average (31% of their mean size), and too low in 2. On the same structures the error was 0.26 eV (30%) in HSE06-D3(BJ), 0.28 eV (33%) in rev-vdW-DF2, 0.48 eV (56%) in RPBE. Of 5 differences over 0.3 eV between those cases, r²SCAN+rVV10 had the right sign in 3, and was off by 0.45 eV (55%) on average. One reference was measured in supercritical CO₂, and one is our slope through two measured rates. No barrier of a metal precursor, or on a nitride, was checked. As a rough test of energies, one molecule's ligand exchanges in r²SCAN+rVV10 released this share of a whole cycle's measured heat, which includes the film's condensation: 72% for Al₂O₃. RPBE has no dispersion term, so can put a state that dispersion binds, as it does a large adsorbed molecule, far too high. The methods' agreement is therefore also counted without it."], "members": [{"member": "Cl", "note": "Its own record lists a doubt. Its step draws two distant sites together, and its energies may be far lower at a closer pair. Its largest rise ends at a product far above its lowest.", "r²SCAN+rVV10": 1.56, "HSE06-D3(BJ)": 1.55, "rev-vdW-DF2": 1.39, "RPBE": 0.91, "ωB97M-V": 1.59}, {"member": "NEtMe", "r²SCAN+rVV10": 0.1, "HSE06-D3(BJ)": 0.09, "rev-vdW-DF2": 0.03, "RPBE": -1.05, "ωB97M-V": 0.13}], "agreement": {"margin": 0.03, "all methods but RPBE": {"on_each_member's_sign": {"agree": 1, "disagree": 0, "too_close_to_tell": 1}, "on_each_pair's_order": {"agree": 1, "disagree": 0}}, "all methods": {"on_each_member's_sign": {"agree": 1, "disagree": 1}, "on_each_pair's_order": {"agree": 1, "disagree": 0}}, "HSE06-D3(BJ) against r²SCAN+rVV10": {"on_each_member's_sign": {"agree": 2, "disagree": 0}, "on_each_pair's_order": {"agree": 1, "disagree": 0}, "mean_difference": -0.01, "mean_absolute_difference_as_percent_of_the_mean_size": 1.2, "mean_absolute_difference_in_changes_between_members_as_percent_of_their_mean_size": 0.0}, "rev-vdW-DF2 against r²SCAN+rVV10": {"on_each_member's_sign": {"agree": 1, "disagree": 0, "too_close_to_tell": 1}, "on_each_pair's_order": {"agree": 1, "disagree": 0}, "mean_difference": -0.12, "mean_absolute_difference_as_percent_of_the_mean_size": 14.5, "mean_absolute_difference_in_changes_between_members_as_percent_of_their_mean_size": 6.8}, "ωB97M-V against r²SCAN+rVV10": {"on_each_member's_sign": {"agree": 2, "disagree": 0}, "on_each_pair's_order": {"agree": 1, "disagree": 0}, "mean_difference": 0.03, "mean_absolute_difference_as_percent_of_the_mean_size": 3.6, "mean_absolute_difference_in_changes_between_members_as_percent_of_their_mean_size": 0.0}, "RPBE against r²SCAN+rVV10": {"on_each_member's_sign": {"agree": 1, "disagree": 1}, "on_each_pair's_order": {"agree": 1, "disagree": 0}, "mean_difference": -0.9, "mean_absolute_difference_as_percent_of_the_mean_size": 108.4, "mean_absolute_difference_in_changes_between_members_as_percent_of_their_mean_size": 34.2}}}]}